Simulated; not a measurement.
{"formula": "Ag3Mg2SnS6", "space_group": "C2/m", "property": "Bader charges", "method": {"name": "r²SCAN, with Bader's analysis of the density", "program": "our DFT code", "known_error": "In our tests on over 100 crystals, our DFT code's and VASP's mean charges of an element differed by 0.01 e in the median, and by about 0.3 e at most, in perchlorates, where our DFT code's match a calculation with all the electrons."}, "notes": ["A Bader charge is not an oxidation state: in a salt it's usually smaller, and in an alloy it also counts how the atoms share the space.", "Our own script averages the atoms' charges, and gives any maximum of the density on a bond between two like atoms of a non-metal or metalloid to those atoms.", "Electrons between the atoms, as in an electride, count as an atom's unless the density has a maximum there.", "The values leave out spin–orbit coupling."], "structure": {"cell": {"a": 6.495, "b": 11.256, "c": 6.515, "beta": 106.61}, "sites": [["Ag", "2a", 0, 0, 0], ["Ag", "4g", 0, 0.3362, 0], ["Mg", "4h", 0, 0.1672, 0.5], ["Sn", "2d", 0, 0.5, 0.5], ["S", "4i", 0.2339, 0, 0.7239], ["S", "8j", 0.227, 0.3357, 0.7344]], "relaxed_in": "r²SCAN", "starting_structure": "a calculated one from the Alexandria database"}, "values": {"mean_charges_e": {"Ag": 0.56, "Mg": 1.7, "Sn": 1.65, "S": -1.12}, "mean_basin_volumes_Å3": {"Ag": 17.8, "Mg": 5.8, "Sn": 14.5, "S": 24.8}}, "ground_state": {"method": "r²SCAN", "program": "our DFT code", "energy_above_hull_meV_per_atom": 69, "magnetic_order": "none"}, "notes_on_the_results": {"notes": ["The remaining notes are on the crystal's structure and ground state.", "The ground state's Fermi level lies about 0.4 eV below a gap of about 0.9 eV, with 1 hole between them for every 12 atoms."]}, "run_times": {"this_property": ["Our DFT code, r²SCAN single point with Bader charges (12 atoms, 432 k-points): 15 s on 16 vCPUs (AMD EPYC)."]}}